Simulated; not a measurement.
{"what": "The passage of one Ti atom through graphene with no defect, at 4% biaxial tension.", "series": ["Metals through graphene with no defect, at 4% biaxial tension (the metal changes)", "Ti through graphene with no defect, under biaxial tension (the strain changes)"], "method": "Plane-wave PAW DFT in our DFT code, with a smooth cutoff about 390 eV, Gaussian smearing of 0.05 eV, a dipole correction and a search for lower electronic states at each minimum and top. Structures, and every value that names no other method, are from r²SCAN+rVV10 on a shifted 2×2 k-mesh, at its own lattice constant. The values of HSE06+rVV10, rev-vdW-DF2, RPBE are single points at those structures, and not their own minima or saddles. HSE06's rVV10 has our DFT code's own fitted damping. RPBE has no dispersion. Each value under energies includes the change that r²SCAN+rVV10 gave on a shifted 4×4 k-mesh. The periodic cell is neutral, with one guest, and the sheet free-standing, with no substrate, metal film or field. Energies are static, with no zero-point or thermal terms, and with collinear spin and no spin–orbit coupling.", "search": "The learned potential PET-MAD-S 1.6 proposed the structures: it dropped the atom on up to ten spots of each face (or of one, where they're alike) and put it at 16 random places in the sheet, all within 2.3 Å of the cell's middle, and relaxed 6 ways through, of which 1 had its minima relaxed in DFT. The minima and tops given here were then relaxed in r²SCAN+rVV10, with every atom free and the cell fixed, the tops by a climbing elastic band. The atom was also dropped on any of the usual sites that those lacked in r²SCAN+rVV10 itself. The path is the lowest over all those hops, which may be joined through copies by symmetry. Hops that looked far lower than the highest weren't climbed. No path was tried on which the atom stays behind in place of one of the sheet's, so a lower route may exist.", "lab_check": "The barriers are unchecked, as we found no measured one for a metal's passage through a known opening. Against related measurements, mostly on supported sheets or bulk crystals, r²SCAN+rVV10 missed two of our marks. Taking a top under the free atom's energy plus 0.3 eV as passable, it gave 4 of 5 reported outcomes (3 of them inferred with DFT's help), but not the only one that was blocked, Au at bilayer silica. For K on graphene it gave a binding 46% (0.46 eV) stronger, and a height just over 7% lower, than those on graphite, against marks of 25% and 7%. It met our marks on 6 bond lengths in graphene's holes (1.2% off on average; 4 are EXAFS fits of N-doped carbon powders) and on adatoms' sites and magnetism (5 of 6 right, but not Co's site).", "known_errors": "The search can miss a lower path or minimum. A second one, with other random starts and twice the effort, moved 5 of 58 random cases' barriers by over 0.1 eV: one down by 0.4 eV (53%), and four up by 8 to 14%. Another learned potential led DFT to a barrier over 0.1 eV lower in 2 of 27 (by 4 to 5%), and to such a deeper minimum in 1 of 28 (by 7% of its binding). Cells about twice as large moved 10 barriers by 0.05 eV on average (1.5% of their mean, but 45% of the smallest), and their binding energies by up to 7%, though the cases that depend most on the k-mesh weren't among them. In 4 cases VASP, on the same structures, differed by up to 0.02 eV in the barrier (at most 8%) and up to 0.13 eV in the binding energy (29% of that one).", "definitions": "A minimum counts if the guest has pulled none of the sheet's atoms from its place, or else only where no other was found. A landing is the lowest such one that an atom dropped from that side relaxed into, which can lie within the sheet, or at which the proposed paths stopped at over 0.5 Å from the middle on that side, if the way from there has the same top. A barrier is the path's top over that landing, so it leaves out the energy to get away again afterwards. The binding energy is the free atom's and the empty sheet's, less that of the deepest minimum that counts, which needn't lie on the path. A height is over the sheet's middle plane, as that lies about the atom. The solid metal is hcp Ti.", "empty_sheet": {"cell": "C72", "unstrained_lattice_constant_A": 2.455, "faces_are_alike": true, "widest_straight_channel_radius_to_the_nuclei_A": 1.47, "buckling_A": 0.0, "cell_moment_muB": {"r²SCAN+rVV10": 0.0, "HSE06+rVV10": 0.0, "rev-vdW-DF2": 0.0, "RPBE": 0.0}, "work_function_of_the_upper_face_eV": 4.6}, "free_atom_moment_muB": {"r²SCAN+rVV10": 4.0, "HSE06+rVV10": 2.0, "rev-vdW-DF2": 3.47, "RPBE": 3.67}, "energies": {"barrier_from_above_eV": {"r²SCAN+rVV10": 5.58, "HSE06+rVV10": 5.97, "rev-vdW-DF2": 5.4, "RPBE": 5.52}, "binding_energy_eV": {"r²SCAN+rVV10": 1.95, "HSE06+rVV10": 1.86, "rev-vdW-DF2": 2.18, "RPBE": 1.59}, "top_over_the_free_atom_eV": {"r²SCAN+rVV10": 3.63, "HSE06+rVV10": 4.12, "rev-vdW-DF2": 3.22, "RPBE": 3.93}, "deepest_minimum_over_the_solid_metal_eV": {"r²SCAN+rVV10": 2.93}, "top_over_the_solid_metal_eV": {"r²SCAN+rVV10": 8.51}}, "agreement": {"barrier_from_above": "The 4 functionals span 0.57 eV (10% of r²SCAN+rVV10's value), and agree on the sign.", "binding_energy": "The 4 functionals span 0.59 eV (30% of r²SCAN+rVV10's value), and agree on the sign.", "top_over_the_free_atom": "The 4 functionals span 0.90 eV (25% of r²SCAN+rVV10's value), and agree on the sign."}, "rates": {"about": "log₁₀ of the passages a second of an atom at the upper landing, by Arrhenius's law with an assumed, and not calculated, attempt frequency of 10¹³ per second. It leaves out getting away on the far side, and the atom's leaving by easier ways.", "at_100_C": {"r²SCAN+rVV10": -62.4, "HSE06+rVV10": -67.6, "rev-vdW-DF2": -59.9, "RPBE": -61.6, "spread_in_decades": 7.7}, "at_400_C": {"r²SCAN+rVV10": -28.8, "HSE06+rVV10": -31.7, "rev-vdW-DF2": -27.4, "RPBE": -28.3, "spread_in_decades": 4.3}}, "landing_from_above": {"height_A": 1.72, "nearest_neighbours_A": {"C": [2.28, 2.28, 2.28, 2.28, 2.28, 2.28]}, "guest_hirshfeld_moment_muB": 1.97, "guest_bader_charge_e": 1.24, "largest_move_of_a_sheet_atom_A": 0.03, "cell_moment_muB": {"r²SCAN+rVV10": 2.0, "HSE06+rVV10": 2.0, "rev-vdW-DF2": 2.23, "RPBE": 2.06}, "about_the_moments": "On the finer k-mesh r²SCAN+rVV10 gives the cell 2.61 μB, so these moments, and the splitting of any levels, come partly from the coarser one.", "work_function_of_the_upper_face_eV": 3.21}, "top_of_the_path": {"height_A": -0.41, "nearest_neighbours_A": {"C": [1.94, 1.94, 2.06, 2.06, 2.25, 2.25]}, "guest_hirshfeld_moment_muB": 0.58, "guest_bader_charge_e": 1.67, "sheet_bonds_opened": ["C–C from 1.47 to 3.14 Å", "C–C from 1.47 to 3.14 Å"], "largest_move_of_a_sheet_atom_A": 1.82, "cell_moment_muB": {"r²SCAN+rVV10": 2.0, "HSE06+rVV10": 2.0, "rev-vdW-DF2": 2.0, "RPBE": 2.0}, "work_function_of_the_upper_face_eV": 4.56, "energy_of_bending_the_sheet_alone_eV": 11.79}, "path": {"about": "From above to below, in r²SCAN+rVV10, without the finer mesh. Energies count from the landing from above, and the images' include the smearing's entropy.", "steps": [{"minimum_eV": 0.0, "height_A": 1.72, "nearest_neighbours_A": {"C": [2.28, 2.28, 2.28, 2.28, 2.28, 2.28]}}, {"hop": "climbed", "top_eV": 5.52, "images_height_A": [1.72, 1.66, 1.29, 0.61, -0.41, -1.04, -1.24, -1.63, -1.72], "images_eV": [0.0, 0.73, 4.32, 5.18, 5.52, 3.97, 3.65, 1.29, 0.0], "images_cell_moment_muB": [2.0, 2.0, 2.0, 2.0, 2.0, 0.0, 0.0, 2.0, 2.0]}, {"minimum_eV": 0.0, "height_A": -1.72, "nearest_neighbours_A": {"C": [2.28, 2.28, 2.28, 2.28, 2.28, 2.28]}}]}, "structures": {"about": "Cartesian positions in Å, from r²SCAN+rVV10, of the guest and of 24 of the sheet's atoms about its way.", "cell": [[15.318, 0.0, 0.0], [-7.659, 13.265, 0.0], [0.0, 0.0, 14.0]], "empty": ["C 0.00 1.47 0.00", "C 1.28 0.74 0.00", "C -1.28 3.68 0.00", "C 0.00 2.95 0.00", "C 2.55 -2.95 0.00", "C 1.28 -0.74 0.00", "C 2.55 -1.47 0.00", "C 2.55 1.47 0.00", "C 3.83 0.74 0.00", "C 1.28 3.68 0.00", "C 2.55 2.95 0.00", "C 3.83 -0.74 0.00", "C -3.83 0.74 0.00", "C -2.55 -2.95 0.00", "C -1.28 -3.68 0.00", "C -3.83 -0.74 0.00", "C -2.55 -1.47 0.00", "C -2.55 1.47 0.00", "C -1.28 0.74 0.00", "C -2.55 2.95 0.00", "C 0.00 -2.95 0.00", "C 1.28 -3.68 0.00", "C -1.28 -0.74 0.00", "C 0.00 -1.47 0.00"], "landing_from_above": ["Ti 0.00 0.00 1.70", "C 0.00 1.49 -0.03", "C 1.29 0.75 -0.03", "C -1.28 3.70 0.00", "C 0.00 2.97 0.00", "C 2.56 -2.95 0.00", "C 1.29 -0.75 -0.03", "C 2.57 -1.49 0.00", "C 2.57 1.49 0.00", "C 3.84 0.74 0.00", "C 1.28 3.70 0.00", "C 2.56 2.95 0.00", "C 3.84 -0.74 0.00", "C -3.84 0.74 0.00", "C -2.56 -2.95 0.00", "C -1.28 -3.70 0.00", "C -3.84 -0.74 0.00", "C -2.57 -1.49 0.00", "C -2.57 1.49 0.00", "C -1.29 0.75 -0.03", "C -2.56 2.95 0.00", "C 0.00 -2.97 0.00", "C 1.28 -3.70 0.00", "C -1.29 -0.75 -0.03", "C 0.00 -1.49 -0.03"], "top_of_the_path": ["Ti -0.24 -0.41 -0.69", "C 0.03 1.64 0.22", "C 1.40 0.85 0.22", "C -1.26 3.77 0.13", "C 0.04 3.07 0.16", "C 2.54 -2.91 -0.07", "C 1.47 -0.59 0.21", "C 2.62 -1.41 0.07", "C 2.64 1.57 0.16", "C 3.89 0.79 0.12", "C 1.32 3.77 0.15", "C 2.60 3.02 0.15", "C 3.90 -0.69 0.09", "C -3.79 0.74 -0.07", "C -2.63 -3.08 -0.12", "C -1.36 -3.82 -0.12", "C -3.83 -0.75 -0.20", "C -2.69 -1.67 -0.55", "C -2.53 1.57 0.07", "C -1.25 0.97 0.22", "C -2.55 3.03 0.09", "C -0.10 -3.16 -0.55", "C 1.26 -3.70 -0.21", "C -1.69 -1.57 -1.56", "C -0.52 -2.25 -1.56"]}, "run_times": ["relaxation with r²SCAN+rVV10 in our DFT code (2 atoms): 4 s on 8 vCPUs (AMD EPYC).", "starting structures, relaxed by the learned potential PET-MAD-S 1.6 (72 atoms): 54 s on 4 vCPUs (AMD EPYC).", "r²SCAN+rVV10 relaxations in our DFT code, with searches for lower electronic states, 6 runs (72 to 73 atoms): 68 to 587 s each on 16 vCPUs (AMD EPYC, Intel Xeon).", "a search for resting places and paths, by the learned potential PET-MAD-S 1.6 (73 atoms): 376 s on 8 vCPUs (Intel Xeon).", "r²SCAN+rVV10 climbing elastic band in our DFT code, with a search for lower electronic states at its top (73 atoms): 3,639 s on 16 vCPUs (Intel Xeon).", "single points in our DFT code, with searches for lower electronic states, by r²SCAN+rVV10, rev-vdW-DF2, RPBE, 4 runs (1 to 73 atoms): 307 to 821 s each on 16 vCPUs (AMD EPYC, Intel Xeon).", "HSE06+rVV10 single point in our DFT code, started from r²SCAN+rVV10's, with searches for lower electronic states, 2 runs (73 atoms): 32 to 40 s each on one H100.", "single points in our DFT code, with searches for lower electronic states, by r²SCAN+rVV10 (72 atoms): 423 s on 16 vCPUs (Intel Xeon).", "HSE06+rVV10 single point in our DFT code, started from r²SCAN+rVV10's, with searches for lower electronic states, 2 runs (1 to 72 atoms): 14 to 19 s each on one H200.", "r²SCAN+rVV10 single points of the free atom in our DFT code, from 2 starts of its spin, with searches for lower electronic states (1 atoms): 82 s on 8 vCPUs (AMD EPYC 9755).", "rev-vdW-DF2 single points of the free atom in our DFT code, from 2 starts of its spin, with searches for lower electronic states (1 atoms): 89 s on 8 vCPUs (AMD EPYC 9755).", "RPBE single points of the free atom in our DFT code, from 2 starts of its spin, with searches for lower electronic states (1 atoms): 141 s on 8 vCPUs (AMD EPYC 9755).", "HSE06+rVV10 single points of the free atom in our DFT code, from 2 starts of its spin, with searches for lower electronic states (1 atoms): 354 s on 8 vCPUs (AMD EPYC 9755).", "r²SCAN+rVV10 relaxation of the solid metal in our DFT code (2 atoms): 17 s on 8 vCPUs (AMD EPYC)."]}